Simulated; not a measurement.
{"material": "Ca(111) on Ti-ended TiB₂(0001) (aluminium diboride structure)", "family": "metal films on borides", "design": {"metal": "Ca(111)", "substrate": "TiB2(0001):Ti"}, "interface": "Ca(111) on Ti-ended TiB₂(0001) (aluminium diboride structure)", "metal_structure": "fcc", "model": "A clean film on a clean face, at 0 K. It is strained to a common cell with at least six of its atoms to a layer, and never to a smaller one or a multiple of that, even where the two lattices match, so it usually meets the face at many different sites. The work of adhesion is the work to part them, or twice the metal's surface energy if that is less. The contact angle follows from it by the Young–Dupré equation.", "method": "r²SCAN+rVV10 with PAW at 450 eV, in the DFT code. The learned potential PET-MAD searched for the face's reconstruction and the film's placing, and DFT relaxed the lowest that it found, with the ceramic's lower half held and the film's outer layers rigid. There is no dipole correction. Each material's crystal and surface energy, and an insulator's band edges, were calculated once beforehand, and aren't among this design's timed runs.", "check_against_measurements": {"summary": "The work of adhesion was compared with published wetting, mostly read at second hand (Samsonov 1973, Passerone 2006 and 2007, and others). Nearly all is of liquid drops, whose works were divided by 0.78, the median ratio of the liquids' measured tensions to the calculated surface energies. On 18 pairs, changes were 1.21 J/m² off, against 1.36 for predicting none. All 18 were calculated to wet fully, though 13 were measured at over 90°, perhaps on oxidised faces. Each value is then twice the metal's surface energy, whatever the substrate. With one disputed pair, Cu on TiB₂, the method is no better than predicting no change. The height is unchecked. Those pairs are all on TiB₂, ZrB₂ and HfB₂, so the other borides are unchecked, as are films of Sb, Bi and compounds.", "properties": {"work of adhesion": {"bar": "missed, with an error in a change of 1.21 J/m² where at most 0.45 was allowed, and 55% of signs right where 80% were needed", "least_change_taken_as_resolved": "1.3 J/m²"}}}, "work_of_adhesion_J_per_m2": 1.12, "work_to_part_J_per_m2": 2.25, "work_to_part_before_sides_relax_J_per_m2": 2.29, "work_to_part_by_PET_MAD_J_per_m2": 2.14, "given_back_as_sides_relax_J_per_m2": {"film": 0.03, "ceramic": 0.01}, "contact_angle_degrees": 0, "metal_surface_energy_J_per_m2": 0.56, "ceramic_surface_energy_mean_of_both_faces_J_per_m2": 4.68, "first_layer_above_highest_ceramic_atom_angstrom": 2.85, "first_layer_to_nearest_ceramic_atom": {"Ca–Ti": {"least_angstrom": 2.98, "mean_angstrom": 3.12, "film_atoms": 7, "film_atoms_near_the_least": 7, "near_means_within_angstrom": 0.35}, "Ca–B": {"least_angstrom": 4.44, "mean_angstrom": 4.5, "film_atoms": 7, "film_atoms_near_the_least": 7, "near_means_within_angstrom": 0.35}}, "in_the_top_angstrom_of_a_cell_of_the_bare_face": "1 Ti", "area_angstrom2": 94.9, "film_principal_strains": [0.0087, 0.0087], "angle_as_laid_between_film_shortest_in_plane_bond_and_face_shortest_repeat_degrees": 10.9, "k_mesh": [3, 3, 1], "structure_relaxed_by_PET_MAD": {"cell_angstrom": [[9.068, 5.235, 0.0], [-9.068, 5.235, 0.0], [0.0, 0.0, 31.622]], "elements": ["Ti", "Ti", "Ti", "Ti", "Ti", "Ti", "Ti", "Ti", "Ti", "Ti", "Ti", "Ti", "B", "B", "B", "B", "B", "B", "B", "B", "B", "B", "B", "B", "B", "B", "B", "B", "B", "B", "B", "B", "B", "B", "B", "B", "Ti", "Ti", "Ti", "Ti", "Ti", "Ti", "Ti", "Ti", "Ti", "Ti", "Ti", "Ti", "B", "B", "B", "B", "B", "B", "B", "B", "B", "B", "B", "B", "B", "B", "B", "B", "B", "B", "B", "B", "B", "B", "B", "B", "Ti", "Ti", "Ti", "Ti", "Ti", "Ti", "Ti", "Ti", "Ti", "Ti", "Ti", "Ti", "B", "B", "B", "B", "B", "B", "B", "B", "B", "B", "B", "B", "B", "B", "B", "B", "B", "B", "B", "B", "B", "B", "B", "B", "Ca", "Ca", "Ca", "Ca", "Ca", "Ca", "Ca", "Ca", "Ca", "Ca", "Ca", "Ca", "Ca", "Ca", "Ca", "Ca", "Ca", "Ca", "Ca", "Ca", "Ca", "Ca", "Ca", "Ca", "Ca", "Ca", "Ca", "Ca"], "positions_angstrom": [[-6.042, 5.237, 13.478], [-4.53, 2.619, 13.464], [-2.978, 5.206, 13.419], [-1.512, 7.8, 13.421], [-1.46, 2.64, 13.419], [0.003, 5.236, 13.354], [1.465, 7.83, 13.422], [-9.063, 5.237, 13.464], [1.517, 2.671, 13.418], [2.98, 5.265, 13.422], [-4.534, 7.854, 13.463], [6.049, 5.237, 13.481], [-6.048, 3.493, 11.889], [4.535, 6.11, 11.888], [-3.021, 3.484, 11.873], [-1.516, 6.105, 11.833], [-1.509, 0.872, 11.887], [0.007, 3.49, 11.833], [1.51, 6.115, 11.834], [-0.006, 8.729, 11.873], [1.515, 0.876, 11.887], [3.029, 3.496, 11.872], [-4.533, 6.105, 11.888], [6.044, 3.491, 11.888], [-4.534, 4.362, 11.887], [-3.018, 1.744, 11.889], [-1.51, 4.357, 11.833], [-0.006, 6.983, 11.834], [0.007, 1.743, 11.872], [1.516, 4.368, 11.833], [3.022, 6.988, 11.874], [-7.557, 4.365, 11.887], [-6.043, 6.981, 11.886], [4.534, 4.368, 11.889], [-3.028, 6.977, 11.873], [-1.514, 9.596, 11.89], [-6.045, 5.236, 10.276], [-4.533, 2.619, 10.274], [-3.03, 5.234, 10.265], [-1.517, 7.859, 10.265], [-1.512, 2.611, 10.265], [0.0, 5.237, 10.251], [1.513, 7.862, 10.265], [0.0, 0.001, 10.273], [1.518, 2.614, 10.265], [3.03, 5.239, 10.265], [4.534, 2.619, 10.273], [6.045, 5.236, 10.277], [-6.045, 3.49, 8.652], [4.534, 6.108, 8.652], [-3.022, 3.49, 8.652], [-1.511, 6.108, 8.652], [-1.511, 0.872, 8.652], [-0.0, 3.49, 8.652], [1.511, 6.108, 8.652], [0.0, 8.725, 8.652], [1.511, 0.872, 8.652], [3.022, 3.49, 8.652], [-4.534, 6.108, 8.652], [6.045, 3.49, 8.652], [-4.534, 4.363, 8.652], [-3.022, 1.745, 8.652], [-1.511, 4.363, 8.652], [0.0, 6.98, 8.652], [0.0, 1.745, 8.652], [1.511, 4.363, 8.652], [3.023, 6.98, 8.652], [-7.556, 4.363, 8.652], [3.023, 1.745, 8.652], [4.534, 4.363, 8.652], [-3.022, 6.98, 8.652], [7.556, 4.363, 8.652], [-6.045, 5.235, 6.996], [-4.534, 2.618, 6.996], [-3.022, 5.235, 6.996], [-1.511, 7.853, 6.996], [-1.511, 2.618, 6.996], [-0.0, 5.235, 6.996], [1.511, 7.853, 6.996], [0.0, 0.0, 6.996], [1.511, 2.618, 6.996], [3.022, 5.235, 6.996], [4.534, 2.618, 6.996], [6.045, 5.235, 6.996], [-6.045, 3.49, 5.5], [4.534, 6.108, 5.5], [-3.022, 3.49, 5.5], [-1.511, 6.108, 5.5], [-1.511, 0.872, 5.5], [-0.0, 3.49, 5.5], [1.511, 6.108, 5.5], [0.0, 8.725, 5.5], [1.511, 0.872, 5.5], [3.022, 3.49, 5.5], [-4.534, 6.108, 5.5], [6.045, 3.49, 5.5], [-4.534, 4.363, 5.5], [-3.022, 1.745, 5.5], [-1.511, 4.363, 5.5], [0.0, 6.98, 5.5], [0.0, 1.745, 5.5], [1.511, 4.363, 5.5], [3.023, 6.98, 5.5], [-7.556, 4.363, 5.5], [3.023, 1.745, 5.5], [4.534, 4.363, 5.5], [-3.022, 6.98, 5.5], [7.556, 4.363, 5.5], [0.016, 5.258, 16.389], [-2.635, 2.261, 16.382], [3.933, 4.469, 16.388], [-3.903, 6.041, 16.377], [2.64, 8.253, 16.374], [-7.785, 6.712, 16.38], [-1.27, 9.038, 16.374], [2.163, 6.022, 19.684], [-0.43, 3.039, 19.688], [6.051, 5.277, 19.704], [-1.726, 6.778, 19.677], [-4.314, 3.782, 19.699], [-5.613, 7.518, 19.7], [0.867, 9.762, 19.699], [4.317, 6.766, 22.918], [1.726, 3.775, 22.918], [-0.864, 0.783, 22.918], [0.431, 7.514, 22.918], [-2.16, 4.523, 22.918], [-3.455, 8.262, 22.918], [-6.046, 5.27, 22.918], [-0.001, 5.27, 26.122], [-2.592, 2.279, 26.122], [3.885, 4.522, 26.122], [-3.887, 6.018, 26.122], [2.59, 8.262, 26.122], [-7.773, 6.766, 26.122], [-1.296, 9.01, 26.122]]}, "structure_relaxed_by_DFT": {"cell_angstrom": [[9.068, 5.235, 0.0], [-9.068, 5.235, 0.0], [0.0, 0.0, 31.622]], "elements": ["Ti", "Ti", "Ti", "Ti", "Ti", "Ti", "Ti", "Ti", "Ti", "Ti", "Ti", "Ti", "B", "B", "B", "B", "B", "B", "B", "B", "B", "B", "B", "B", "B", "B", "B", "B", "B", "B", "B", "B", "B", "B", "B", "B", "Ti", "Ti", "Ti", "Ti", "Ti", "Ti", "Ti", "Ti", "Ti", "Ti", "Ti", "Ti", "B", "B", "B", "B", "B", "B", "B", "B", "B", "B", "B", "B", "B", "B", "B", "B", "B", "B", "B", "B", "B", "B", "B", "B", "Ti", "Ti", "Ti", "Ti", "Ti", "Ti", "Ti", "Ti", "Ti", "Ti", "Ti", "Ti", "B", "B", "B", "B", "B", "B", "B", "B", "B", "B", "B", "B", "B", "B", "B", "B", "B", "B", "B", "B", "B", "B", "B", "B", "Ca", "Ca", "Ca", "Ca", "Ca", "Ca", "Ca", "Ca", "Ca", "Ca", "Ca", "Ca", "Ca", "Ca", "Ca", "Ca", "Ca", "Ca", "Ca", "Ca", "Ca", "Ca", "Ca", "Ca", "Ca", "Ca", "Ca", "Ca"], "positions_angstrom": [[-6.045, 5.236, 13.461], [-4.535, 2.616, 13.438], [-2.998, 5.199, 13.417], [-1.528, 7.814, 13.417], [-1.468, 2.622, 13.406], [-0.0, 5.232, 13.352], [1.47, 7.846, 13.416], [-9.067, 5.237, 13.439], [1.526, 2.657, 13.411], [2.995, 5.268, 13.41], [-4.536, 7.856, 13.439], [6.045, 5.237, 13.457], [-6.048, 3.493, 11.899], [4.536, 6.11, 11.897], [-3.024, 3.482, 11.887], [-1.519, 6.106, 11.868], [-1.511, 0.868, 11.897], [0.005, 3.485, 11.863], [1.512, 6.115, 11.865], [-0.007, 8.729, 11.889], [1.515, 0.873, 11.898], [3.029, 3.494, 11.886], [-4.535, 6.104, 11.9], [6.042, 3.491, 11.899], [-4.537, 4.36, 11.899], [-3.021, 1.742, 11.897], [-1.514, 4.356, 11.865], [-0.006, 6.985, 11.867], [0.007, 1.74, 11.885], [1.518, 4.364, 11.864], [3.022, 6.988, 11.886], [-7.557, 4.366, 11.899], [-6.042, 6.979, 11.898], [4.535, 4.366, 11.898], [-3.03, 6.976, 11.889], [-1.515, 9.597, 11.899], [-6.045, 5.235, 10.278], [-4.534, 2.618, 10.276], [-3.028, 5.233, 10.27], [-1.516, 7.856, 10.271], [-1.512, 2.612, 10.269], [-0.0, 5.236, 10.26], [1.512, 7.858, 10.27], [0.0, -0.001, 10.276], [1.516, 2.614, 10.269], [3.027, 5.238, 10.27], [4.534, 2.618, 10.276], [6.045, 5.235, 10.278], [-6.045, 3.49, 8.652], [4.534, 6.108, 8.652], [-3.022, 3.49, 8.652], [-1.511, 6.108, 8.652], [-1.511, 0.872, 8.652], [0.0, 3.49, 8.652], [1.511, 6.108, 8.652], [0.0, 8.725, 8.652], [1.511, 0.872, 8.652], [3.022, 3.49, 8.652], [-4.534, 6.108, 8.652], [6.045, 3.49, 8.652], [-4.534, 4.363, 8.652], [-3.022, 1.745, 8.652], [-1.511, 4.363, 8.652], [0.0, 6.98, 8.652], [0.0, 1.745, 8.652], [1.511, 4.363, 8.652], [3.023, 6.98, 8.652], [-7.556, 4.363, 8.652], [3.023, 1.745, 8.652], [4.534, 4.363, 8.652], [-3.022, 6.98, 8.652], [7.556, 4.363, 8.652], [-6.045, 5.235, 6.996], [-4.534, 2.618, 6.996], [-3.022, 5.235, 6.996], [-1.511, 7.853, 6.996], [-1.511, 2.618, 6.996], [0.0, 5.235, 6.996], [1.511, 7.853, 6.996], [0.0, 0.0, 6.996], [1.511, 2.618, 6.996], [3.022, 5.235, 6.996], [4.534, 2.618, 6.996], [6.045, 5.235, 6.996], [-6.045, 3.49, 5.5], [4.534, 6.108, 5.5], [-3.022, 3.49, 5.5], [-1.511, 6.108, 5.5], [-1.511, 0.872, 5.5], [0.0, 3.49, 5.5], [1.511, 6.108, 5.5], [0.0, 8.725, 5.5], [1.511, 0.872, 5.5], [3.022, 3.49, 5.5], [-4.534, 6.108, 5.5], [6.045, 3.49, 5.5], [-4.534, 4.363, 5.5], [-3.022, 1.745, 5.5], [-1.511, 4.363, 5.5], [0.0, 6.98, 5.5], [0.0, 1.745, 5.5], [1.511, 4.363, 5.5], [3.023, 6.98, 5.5], [-7.556, 4.363, 5.5], [3.023, 1.745, 5.5], [4.534, 4.363, 5.5], [-3.022, 6.98, 5.5], [7.556, 4.363, 5.5], [0.014, 5.281, 16.331], [-2.604, 2.316, 16.28], [3.894, 4.498, 16.302], [-3.881, 6.071, 16.316], [2.641, 8.248, 16.318], [-7.797, 6.738, 16.314], [-1.253, 9.035, 16.313], [2.131, 6.001, 19.666], [-0.438, 3.016, 19.642], [6.041, 5.269, 19.627], [-1.713, 6.758, 19.662], [-4.316, 3.774, 19.637], [-5.616, 7.511, 19.639], [0.87, 9.75, 19.642], [4.318, 6.762, 22.857], [1.728, 3.771, 22.857], [-0.863, 0.779, 22.857], [0.432, 7.51, 22.857], [-2.158, 4.519, 22.857], [-3.454, 8.258, 22.857], [-6.044, 5.267, 22.857], [0.0, 5.267, 26.06], [-2.59, 2.275, 26.06], [3.887, 4.519, 26.06], [-3.886, 6.014, 26.06], [2.591, 8.258, 26.06], [-7.772, 6.762, 26.06], [-1.295, 9.006, 26.06]]}, "work_of_adhesion_is_capped": "The calculated work to part is larger than the metal's own work of cohesion, so the work of adhesion is the latter. The work to part is the interface's, and a margin of under about 0.1 J/m² doesn't settle which would break first.", "run_times": ["search of a film's placings with PET-MAD (136 atoms): 65 s on 16 vCPUs (AMD EPYC).", "r²SCAN+rVV10 relaxation of a slab, 5 runs (28 to 136 atoms): 32 to 216 s each on 16 vCPUs (AMD EPYC, Intel Xeon)."]}